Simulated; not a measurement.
{"formula": "Ge4Se3S", "space_group": "P-1", "property": "point defect", "of": {"defect": "Hf on Ge's site", "site": ["Ge", "2i", 0.2415, 0.6162, 0.6207]}, "method": {"name": "HSE06 supercell at one k-point, with the atoms relaxed from where r²SCAN+rVV10 left them after a search in PBEsol, and corrected for its size, with r²SCAN+rVV10's changes of energy in a larger supercell of 144 atoms", "program": "VASP 6.6.1, with our DFT code for the band gap and the permittivities, and pydefect 0.10.1 for the correction", "known_error": "Twelve levels of V to Ni in five semiconductors, none an oxide or halide, lay 0.2 eV too near the valence band on average and up to 0.75; those tests had no larger supercell, no relaxation in the hybrid and no 4d or 5d guest. This method failed a later check on impurities of many sorts, though it would have passed without the cases in Ge. It missed 11 of 52 measured levels, and we allowed at most a fifth. With each missed one put at a band edge, it was off by 17% of the gap on average, and a guess of mid-gap by 24%. That leaves out 54 more, which it hadn't settled or hadn't been run for. Of the 33 in hosts other than Ge it missed 2, and was off by 9%, against that guess's 24%."}, "notes": ["Each charge's spin was chosen at a k-point that splits degenerate levels, and in PBEsol unless another came close there, so a higher one may be the true one. Only the nearest neighbours are listed, so longer bonds may be left out. An element's sites are numbered in the order in which the structure lists them.", "Spin–orbit coupling is left out, though it is strong in the 5d shell of Hf, so any level or spin that involves that shell is less sure.", "The remaining notes are on the crystal's structure and ground state.", "The gap in r²SCAN+rVV10 is typically 20 to 30% too narrow, by our tests."], "caution": "Some of these results are doubtful; see the notes after them.", "structure": {"cell": {"a": 5.877, "b": 5.877, "c": 11.481, "alpha": 101.78, "beta": 102.24, "gamma": 100.62}, "sites": [["Ge", "2i", 0.1279, 0.2457, 0.1247], ["Ge", "2i", 0.2415, 0.6162, 0.6207], ["Ge", "2i", 0.244, 0.8698, 0.3799], ["Ge", "2i", 0.3624, 0.255, 0.8678], ["Se", "2i", 0.2074, 0.6968, 0.1511], ["Se", "2i", 0.2975, 0.8065, 0.8499], ["Se", "2i", 0.3034, 0.2988, 0.3547], ["S", "2i", 0.1889, 0.2113, 0.6501]], "relaxed_in": "r²SCAN+rVV10", "starting_structure": "an ordered model of a disordered alloy, made by putting other elements into a structure from the Materials Project or the Crystallography Open Database and relaxing it with the learned potential PET-OMat"}, "values": {"host_band_gap_eV": 1.46, "stable_charges": [2, 1, 0], "further_charges_may_be_stable": true, "transition_levels": [{"charges": "+2/+1", "above_valence_band_eV": 0.81, "below_conduction_band_eV": 0.65}, {"charges": "+1/0", "above_valence_band_eV": null, "below_conduction_band_eV": null}], "capture_of_a_carrier": {"charge_before": 1, "captures": "hole", "zero_phonon_line_eV": 0.81, "relaxation_energy_eV": 0.16, "mean_phonon_energy_meV": 29, "huang_rhys_factor": null, "classical_barrier_to_nonradiative_capture_eV": 0.64, "emission_peak_if_radiative_eV": 0.65, "emission_width_at_300_K_eV": 0.23}}, "ground_state": {"method": "r²SCAN+rVV10", "program": "our DFT code", "energy_above_hull_meV_per_atom": 31, "magnetic_order": "none"}, "notes_on_the_results": {"notes": ["Charges from +2 to 0 were calculated, in a supercell of 64 atoms whose images lie 11.8 Å apart. There, at one mean-value k-point, away from Γ, VASP relaxed 35 defect structures with PBEsol, and then, with r²SCAN+rVV10, the best at each charge that the defect held. A relaxation stops, often at its first step in the second functional, once it is predicted to gain under 4 meV more in the first or 8 meV in the second, and that gain is counted. One that runs out of steps may have up to 50 meV left. The size correction (after Kumagai and Oba) uses a static permittivity of 17 to 22 by axis. Each of three sites of Ge had its own search through the charges. The numbers here are for the site Ge2, on which the defect costs least in r²SCAN+rVV10, to within 0.05 eV, at a charge of 0. Of the four sites that Ge has, only three were calculated.", "VASP then relaxed the perfect cell and three of the defect's structures in HSE06, on the same lattice but without dispersion forces. The perfect cell's atoms moved by up to 0.01 Å, which gained 0.02 eV, and the defect's structures were given the same moves beforehand. The valence-band top is the perfect cell's highest level, moved by r²SCAN's step from its k-point to the true top. The gap of 1.46 eV is HSE06's by our DFT code on r²SCAN's structure, plus the 0.01 eV by which relaxing widened it at the cell's k-point.", "A carrier is widely spread in the hybrid. In so small a cell its exchange with itself and the size correction then make its level too deep, so that isn't settled.", "With r²SCAN+rVV10, VASP also relaxed the states that are stable or nearly so in a larger supercell, of 144 atoms whose images lie 15.6 Å apart, and corrected them likewise. That changed their energies by −0.06 eV at +2, −0.02 eV at +1 and +0.05 eV at 0. HSE06 wasn't run in that cell, and its energies at those charges are given the same changes.", "As the Fermi level rises through the gap, the defect's charge goes from +2 to +1, then 0. (+2/+1) lies 0.81 eV above the valence-band top and 0.65 eV below the conduction-band bottom. (+1/0) isn't settled, and came out 1.18 eV above the valence-band top and 0.29 eV below the conduction-band bottom. No negative state was found to be stable in the gap.", "Counting from the valence-band top, the study from r²SCAN+rVV10's energies, in HSE06's gap of 1.45 eV on r²SCAN's structure, has (+2/+1) at 0.73 eV; (+1/0) not settled.", "At a charge of +2, it has 2 S at 2.54 to 2.90 Å, 4 Se at 2.66 to 3.09 Å and 2 Ge at 3.07 Å, where Ge had 1 S at 2.44 Å and 2 Se at 2.56 Å, and lies 0.4 Å off the site. At a charge of +1, with one unpaired electron and 62% of the atoms' spin on one Hf, it has 1 S at 2.47 Å, 4 Se at 2.71 to 2.98 Å and 1 Ge at 2.89 Å, where Ge had 1 S at 2.44 Å and 2 Se at 2.56 Å, and lies 0.4 Å off the site. At a charge of 0, it has 1 S at 2.46 Å, 4 Se at 2.71 to 2.96 Å and 1 Ge at 2.77 Å, where Ge had 1 S at 2.44 Å and 2 Se at 2.56 Å, and lies 0.5 Å off the site.", "The defect's own relaxation in HSE06 gained 0.02 eV at +2, 0.02 eV at +1 and 0.04 eV at 0. At a charge of 0 a carrier has a wide orbital, which in so small a cell gains up to 0.09 eV too much by exchange with itself, so it may be bound that much less.", "At a charge of +1 the defect can capture a hole from the valence-band top, which frees 0.81 eV. The atoms then move, by 7.2 amu^½ Å in mass-weighted distance, and give 0.16 eV to phonons, so the emission peaks at 0.65 eV. Of that relaxation, 0.07 eV is the correction for the cell's size, mostly for the ions' polarisation beyond it. The motion and its forces are only those within the cell. By the forces that set off that motion, the phonons' mean energy is 29 meV, and so the Huang–Rhys factor is 5.7. That makes the band 0.16 eV wide at half its height in the cold, and 0.23 eV at 300 K. The two states' parabolas cross 0.64 eV up, which is the classical barrier to capture without light. Any error in HSE06's gap passes into these energies. Stiff modes rule the phonons' mean energy, and far softer ones the atoms' motion, so that Huang–Rhys factor can't be trusted. This isn't the light of a transition within Hf's own d or f shells, which wasn't calculated. In our one test, HSE06 put the emission of C in GaN 0.6 eV too low.", "Where Hf has a partly filled d or f shell, its levels are less sure, since its starting structures and spins come from semilocal functionals, and a hybrid too can misplace such a shell. No run was made at a negative charge, since the search stops where PBEsol shows no level of the defect's own for more electrons, so such a state isn't ruled out.", "The levels on the other sites are only for information, and are from r²SCAN+rVV10's energies in the first supercell, counted from HSE06's valence-band top. On Ge3 it costs 0.27 eV more in mid-gap, and has (+2/+1) shallow, about 0.042 eV from the conduction-band bottom by a hydrogen-like model; (+1/0) shallow, about 0.011 eV from the conduction-band bottom by a hydrogen-like model. On Ge1 it costs 0.30 eV more in mid-gap, and has (+2/+1) at 0.78 eV; (+1/0) at 1.42 eV.", "The functionals r²SCAN+rVV10, HSE06 and DD-RSH-CAM agree that this defect can turn positive (a donor level), and that it is stable at a charge of +2, +1 and 0. A level counts here however deep it is, and needn't dope the crystal. Further charges may be stable in each. The one level that can be compared is (+2/+1): r²SCAN+rVV10, HSE06 and DD-RSH-CAM put it 50%, 55% and 54% of the way up their gaps, and differ by 5% of the gap. Levels that aren't settled in r²SCAN+rVV10, HSE06 or DD-RSH-CAM are left out of this comparison, and the functionals may differ more on those. These results aren't independent: each hybrid starts from r²SCAN+rVV10's structures and spins and tries no other charge, and r²SCAN+rVV10 takes HSE06's band edges."]}, "run_times": {"this_property": ["Our DFT code, r²SCAN single point (16 atoms, 32 k-points): 13 s on 4 vCPUs (AMD EPYC).", "Our DFT code, r²SCAN single point (16 atoms, 140 k-points): 18 s on 16 vCPUs (AMD EPYC).", "Our DFT code, r²SCAN single point with band energies, 3 runs (16 atoms): from 8 s (60 k-points, bands at 4 k-points) to 20 s (32 k-points, bands at 133 k-points) on 16 vCPUs (AMD EPYC), summing to 41 s.", "Our DFT code, r²SCAN single point with band energies (16 atoms, 32 k-points, bands at 15 k-points): 17 s on 4 vCPUs (AMD EPYC).", "Our DFT code, HSE06 single point with band energies (16 atoms, 60 k-points, bands at 9 k-points): 6.8 min on 32 vCPUs (AMD EPYC).", "Our DFT code, r²SCAN DFPT Γ-point phonons, permittivity and Born charges with their ground state (16 atoms, 84 k-points, 216-point k-mesh for the density and further k-points of its own for the field's response): 7.6 min on 16 vCPUs (AMD EPYC).", "pydefect, finite-size charge corrections, 28 runs: 2 to 3 s each on 4 vCPUs (AMD EPYC), summing to 69 s.", "Its runs, timed or not, include those on the perfect crystal, and the semilocal search for the defect's structures."]}}